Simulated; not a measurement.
{"formula": "Sc6IrTe2", "space_group": "P-62m", "property": "electric field gradients and quadrupole couplings", "method": {"name": "r²SCAN", "program": "dft", "known_error": "These runs use the DFT code's usual PAW data, as the ground state did."}, "notes": ["The gradients are for atoms at rest. Vzz is the tensor's principal value of largest size. A coupling is the size of eQVzz/h, for the isotope's tabulated quadrupole moment Q (Stone, IAEA, INDC(NDS)-0833, 2021). A site's number counts its element's sites in the structure's order.", "Spin–orbit coupling is left out, which can move the gradients at and beside Ir and Te. In our tests it moved some heavy elements' by next to nothing, and Bi's in Bi₂Se₃ by over half.", "The gradients are those of the magnetic state, whose order, uneven filling of the orbitals or slight distortion can give a site a gradient or an asymmetry that the structure's symmetry forbids. Where it makes a site's atoms differ, the largest is given. An NQR line leaves out the hyperfine field of that order, which would split it."], "caution": "Some of these results are doubtful; see the notes after them.", "values": {"sites": {"Sc1": {"Vzz_1e21_V_per_m2": -3.2, "asymmetry": 0.51, "isotope": "45Sc", "quadrupole_coupling_size_MHz": 17.0, "highest_NQR_line_MHz": 3.55}, "Sc2": {"Vzz_1e21_V_per_m2": -2.53, "asymmetry": 0.96, "isotope": "45Sc", "quadrupole_coupling_size_MHz": 13.5, "highest_NQR_line_MHz": 2.6}, "Ir": {"Vzz_1e21_V_per_m2": 29.6, "asymmetry": 0.0, "Vzz_axis": "along c", "isotope": "191Ir", "quadrupole_coupling_size_MHz": 583, "highest_NQR_line_MHz": 292}, "Te": {"Vzz_1e21_V_per_m2": -7.84, "asymmetry": 0.0}}}, "structure": {"cell": {"a": 7.747, "c": 3.832}, "sites": [["Sc", "3f", 0.3874, 0, 0], ["Sc", "3g", 0.7597, 0, 0.5], ["Ir", "1a", 0, 0, 0], ["Te", "2d", "1/3", "2/3", 0.5]], "relaxed_in": "r²SCAN", "starting_structure": "a calculated one from the Materials Cloud three-dimensional crystals database, as copied in the data set Massive Atomic Diversity"}, "ground_state": {"method": "r²SCAN", "program": "dft", "energy_above_hull_meV_per_atom": 8, "magnetic_order": "ferromagnetic", "kind_of_order_is_decided_in_this_method": false}, "notes_on_the_results": {"notes": ["By Löwdin's projections in the DFT code, Ir's d orbitals hold 8.11 electrons, and dxy + dx²−y² − (dxz + dyz)/2 − dz² is +0.02, with z along the axis of Vzz. These counts move charge from anions to cations, so they compare only between sites with like neighbours, and to about 0.03 electron. A positive imbalance makes Vzz more positive, but uneven p orbitals, which aren't counted, often outweigh it.", "The gradient at Ir is less sure than the known error says.", "At Sc1, Sc2 and Te, a coarser mesh of k-points may change the gradient by up to a quarter, or by 0.04 × 10²¹ V/m² where it is small.", "Where the asymmetry is near 1, Vzz's sign and axis say little.", "The remaining notes are on the crystal's structure and ground state.", "The magnetic order is undecided, since the lowest states are too close to rank with confidence. DFT often gives a metal weak moments that the real one lacks, so this one's may not be real."]}, "run_times": {"this_property": ["r²SCAN single point with electric field gradients (9 atoms, 2,541 k-points, spin-polarised): 4.4 min on 16 vCPUs (Intel Xeon).", "r²SCAN single point with electric field gradients on a coarser k-mesh as a check (9 atoms, 1,377 k-points, spin-polarised): 7.5 min on 4 vCPUs (Intel Xeon).", "r²SCAN single point (9 atoms, 637 k-points, spin-polarised): 2.0 min on 4 vCPUs (AMD EPYC).", "Together these used 1.8 vCPU-hours."]}}